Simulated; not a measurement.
{"series": "Adatoms on Ir(111)", "what_changes": "the adatom", "about": "These values are gathered from the members' own records, and the series may have further members that aren't given here. A pair of members is compared in the methods that have both. The methods disagree on it if two put it in opposite orders, each by more than any stated margin, and it's otherwise too close to tell if one is within that margin. Signs are counted likewise. A percentage is null where the mean size is within the margin. Agreement between methods doesn't show that they're right.", "quantities": [{"quantity": "barrier for hopping, in the easiest direction, in eV", "methods_and_checks": ["Plane-wave PAW in the DFT code. Sites and paths were searched on a learned potential that was corrected to each member's first method, and were converged in every semilocal one, while any hybrid's values are single points. A barrier for hopping is the highest saddle on the lowest route that was found from the adatom's lowest site to a copy of it, less that site's energy. On flat faces, mostly of metals, r²SCAN+rVV10's barriers have a median error of 26% against 87 measurements, which misses our mark of 20%."], "members": [{"member": "H", "note": "Its own record lists a doubt.", "r²SCAN+rVV10": 0.175, "PBEsol": 0.069, "RPBE": 0.162}, {"member": "B", "r²SCAN+rVV10": 0.597, "PBEsol": 0.609, "RPBE": 0.576}, {"member": "C", "r²SCAN+rVV10": 0.751, "PBEsol": 0.793, "RPBE": 0.714}, {"member": "N", "r²SCAN+rVV10": 0.734, "PBEsol": 0.745, "RPBE": 0.638}, {"member": "O", "r²SCAN+rVV10": 0.584, "PBEsol": 0.541, "RPBE": 0.464}, {"member": "F", "r²SCAN+rVV10": 0.269, "PBEsol": 0.279, "RPBE": 0.344}, {"member": "Na", "r²SCAN+rVV10": 0.02, "PBEsol": 0.02, "RPBE": 0.019}, {"member": "Mg", "r²SCAN+rVV10": 0.128, "PBEsol": 0.117, "RPBE": 0.11}, {"member": "Al", "r²SCAN+rVV10": 0.267, "PBEsol": 0.247, "RPBE": 0.226}, {"member": "Si", "r²SCAN+rVV10": 0.35, "PBEsol": 0.331, "RPBE": 0.306}, {"member": "P", "r²SCAN+rVV10": 0.554, "PBEsol": 0.524, "RPBE": 0.502}, {"member": "S", "r²SCAN+rVV10": 0.711, "PBEsol": 0.686, "RPBE": 0.642}, {"member": "Cl", "r²SCAN+rVV10": 0.152, "PBEsol": 0.157, "RPBE": 0.126}, {"member": "Ti", "r²SCAN+rVV10": 0.431, "PBEsol": 0.425, "RPBE": 0.397}, {"member": "V", "r²SCAN+rVV10": 0.511, "PBEsol": 0.526, "RPBE": 0.491}, {"member": "Cr", "r²SCAN+rVV10": 0.17, "PBEsol": 0.252, "RPBE": 0.185}, {"member": "Mn", "r²SCAN+rVV10": 0.18, "PBEsol": 0.213, "RPBE": 0.177}, {"member": "Fe", "r²SCAN+rVV10": 0.251, "PBEsol": 0.279, "RPBE": 0.236}, {"member": "Co", "r²SCAN+rVV10": 0.214, "PBEsol": 0.291, "RPBE": 0.217}, {"member": "Ni", "note": "Its own record lists a doubt.", "r²SCAN+rVV10": 0.258, "PBEsol": 0.223, "RPBE": 0.198}, {"member": "Cu", "r²SCAN+rVV10": 0.164, "PBEsol": 0.16, "RPBE": 0.135}, {"member": "Zn", "r²SCAN+rVV10": 0.143, "PBEsol": 0.137, "RPBE": 0.104}, {"member": "Ga", "r²SCAN+rVV10": 0.151, "PBEsol": 0.144, "RPBE": 0.093}, {"member": "Ge", "r²SCAN+rVV10": 0.207, "PBEsol": 0.196, "RPBE": 0.166}, {"member": "Y", "r²SCAN+rVV10": 0.249, "PBEsol": 0.248, "RPBE": 0.231}, {"member": "Zr", "r²SCAN+rVV10": 0.404, "PBEsol": 0.405, "RPBE": 0.379}, {"member": "Nb", "r²SCAN+rVV10": 0.506, "PBEsol": 0.514, "RPBE": 0.485}, {"member": "Mo", "r²SCAN+rVV10": 0.575, "PBEsol": 0.589, "RPBE": 0.558}, {"member": "Ru", "note": "Its own record lists a doubt.", "r²SCAN+rVV10": 0.247, "PBEsol": 0.354, "RPBE": 0.278}, {"member": "Rh", "r²SCAN+rVV10": 0.222, "PBEsol": 0.243, "RPBE": 0.22}, {"member": "Pd", "r²SCAN+rVV10": 0.195, "PBEsol": 0.19, "RPBE": 0.163}, {"member": "Ag", "r²SCAN+rVV10": 0.112, "PBEsol": 0.117, "RPBE": 0.087}, {"member": "In", "r²SCAN+rVV10": 0.064, "PBEsol": 0.064, "RPBE": 0.03}, {"member": "Sn", "r²SCAN+rVV10": 0.137, "PBEsol": 0.122, "RPBE": 0.106}, {"member": "Sb", "r²SCAN+rVV10": 0.331, "PBEsol": 0.301, "RPBE": 0.287}, {"member": "Hf", "r²SCAN+rVV10": 0.458, "PBEsol": 0.454, "RPBE": 0.429}, {"member": "Ta", "r²SCAN+rVV10": 0.58, "PBEsol": 0.586, "RPBE": 0.556}, {"member": "W", "r²SCAN+rVV10": 0.668, "PBEsol": 0.68, "RPBE": 0.651}, {"member": "Re", "r²SCAN+rVV10": 0.641, "PBEsol": 0.736, "RPBE": 0.707}, {"member": "Os", "note": "Its own record lists a doubt.", "r²SCAN+rVV10": 0.396, "PBEsol": 0.58, "RPBE": 0.479}, {"member": "Ir", "r²SCAN+rVV10": 0.352, "PBEsol": 0.399, "RPBE": 0.367}, {"member": "Pt", "r²SCAN+rVV10": 0.287, "PBEsol": 0.27, "RPBE": 0.247}, {"member": "Au", "r²SCAN+rVV10": 0.172, "PBEsol": 0.174, "RPBE": 0.136}, {"member": "Pb", "r²SCAN+rVV10": 0.094, "PBEsol": 0.086, "RPBE": 0.072}, {"member": "Bi", "r²SCAN+rVV10": 0.266, "PBEsol": 0.242, "RPBE": 0.228}], "agreement": {"margin": 0.02, "all methods": {"on_each_member's_sign": {"agree": 44, "disagree": 0, "too_close_to_tell": 1}, "on_each_pair's_order": {"agree": 855, "disagree": 35, "too_close_to_tell": 100}}, "PBEsol against r²SCAN+rVV10": {"on_each_member's_sign": {"agree": 44, "disagree": 0, "too_close_to_tell": 1}, "on_each_pair's_order": {"agree": 869, "disagree": 26, "too_close_to_tell": 95}, "mean_difference": 0.00867, "mean_absolute_difference_as_percent_of_the_mean_size": 8.3, "mean_absolute_difference_in_changes_between_members_as_percent_of_their_mean_size": 19.5}, "RPBE against r²SCAN+rVV10": {"on_each_member's_sign": {"agree": 44, "disagree": 0, "too_close_to_tell": 1}, "on_each_pair's_order": {"agree": 878, "disagree": 13, "too_close_to_tell": 99}, "mean_difference": -0.0223, "mean_absolute_difference_as_percent_of_the_mean_size": 10.6, "mean_absolute_difference_in_changes_between_members_as_percent_of_their_mean_size": 16.7}}}, {"quantity": "adsorption energy, in eV", "methods_and_checks": ["Plane-wave PAW in the DFT code. Sites and paths were searched on a learned potential that was corrected to each member's first method, and were converged in every semilocal one, while any hybrid's values are single points. An adsorption energy is from the clean slab and the free atom, and is negative where the atom binds. Against 26 measured adsorption energies of metal atoms, nearly all on metals, r²SCAN+rVV10's median error is 26% (0.53 eV; always guessing the measured median gives 15%), and it binds too strongly in 21. That misses our mark of 10%."], "members": [{"member": "H", "note": "Its own record lists a doubt.", "r²SCAN+rVV10": -2.837, "PBEsol": -2.875, "RPBE": -2.573}, {"member": "B", "r²SCAN+rVV10": -6.656, "PBEsol": -6.93, "RPBE": -6.098}, {"member": "C", "r²SCAN+rVV10": -7.202, "PBEsol": -7.794, "RPBE": -6.851}, {"member": "N", "r²SCAN+rVV10": -5.035, "PBEsol": -5.782, "RPBE": -4.882}, {"member": "O", "r²SCAN+rVV10": -4.705, "PBEsol": -5.261, "RPBE": -4.295}, {"member": "F", "r²SCAN+rVV10": -3.435, "PBEsol": -3.725, "RPBE": -3.165}, {"member": "Na", "r²SCAN+rVV10": -2.853, "PBEsol": -2.747, "RPBE": -2.348}, {"member": "Mg", "r²SCAN+rVV10": -2.995, "PBEsol": -2.819, "RPBE": -2.189}, {"member": "Al", "r²SCAN+rVV10": -4.766, "PBEsol": -4.709, "RPBE": -3.942}, {"member": "Si", "r²SCAN+rVV10": -6.069, "PBEsol": -6.16, "RPBE": -5.303}, {"member": "P", "r²SCAN+rVV10": -5.74, "PBEsol": -5.995, "RPBE": -5.072}, {"member": "S", "r²SCAN+rVV10": -5.569, "PBEsol": -5.836, "RPBE": -4.836}, {"member": "Cl", "r²SCAN+rVV10": -3.189, "PBEsol": -3.317, "RPBE": -2.505}, {"member": "Ti", "r²SCAN+rVV10": -6.432, "PBEsol": -7.184, "RPBE": -6.093}, {"member": "V", "r²SCAN+rVV10": -5.192, "PBEsol": -6.076, "RPBE": -5.011}, {"member": "Cr", "r²SCAN+rVV10": -3.503, "PBEsol": -3.849, "RPBE": -3.019}, {"member": "Mn", "r²SCAN+rVV10": -3.951, "PBEsol": -4.198, "RPBE": -3.285}, {"member": "Fe", "r²SCAN+rVV10": -4.515, "PBEsol": -4.895, "RPBE": -3.787}, {"member": "Co", "r²SCAN+rVV10": -4.08, "PBEsol": -4.646, "RPBE": -3.428}, {"member": "Ni", "note": "Its own record lists a doubt.", "r²SCAN+rVV10": -4.063, "PBEsol": -4.622, "RPBE": -3.512}, {"member": "Cu", "r²SCAN+rVV10": -3.656, "PBEsol": -3.586, "RPBE": -2.747}, {"member": "Zn", "r²SCAN+rVV10": -2.078, "PBEsol": -1.942, "RPBE": -1.177}, {"member": "Ga", "r²SCAN+rVV10": -4.014, "PBEsol": -3.989, "RPBE": -3.152}, {"member": "Ge", "r²SCAN+rVV10": -5.369, "PBEsol": -5.442, "RPBE": -4.532}, {"member": "Y", "r²SCAN+rVV10": -6.941, "PBEsol": -7.015, "RPBE": -5.966}, {"member": "Zr", "r²SCAN+rVV10": -7.747, "PBEsol": -8.331, "RPBE": -7.131}, {"member": "Nb", "r²SCAN+rVV10": -7.089, "PBEsol": -7.789, "RPBE": -6.581}, {"member": "Mo", "r²SCAN+rVV10": -4.831, "PBEsol": -5.839, "RPBE": -4.587}, {"member": "Ru", "note": "Its own record lists a doubt.", "r²SCAN+rVV10": -4.949, "PBEsol": -5.672, "RPBE": -4.303}, {"member": "Rh", "r²SCAN+rVV10": -4.492, "PBEsol": -5.274, "RPBE": -3.975}, {"member": "Pd", "r²SCAN+rVV10": -4.014, "PBEsol": -3.969, "RPBE": -2.942}, {"member": "Ag", "r²SCAN+rVV10": -2.961, "PBEsol": -2.863, "RPBE": -2.042}, {"member": "In", "r²SCAN+rVV10": -3.669, "PBEsol": -3.594, "RPBE": -2.819}, {"member": "Sn", "r²SCAN+rVV10": -4.96, "PBEsol": -4.971, "RPBE": -4.079}, {"member": "Sb", "r²SCAN+rVV10": -4.819, "PBEsol": -4.97, "RPBE": -3.987}, {"member": "Hf", "r²SCAN+rVV10": -8.146, "PBEsol": -8.357, "RPBE": -7.113}, {"member": "Ta", "r²SCAN+rVV10": -8.335, "PBEsol": -8.807, "RPBE": -7.446}, {"member": "W", "r²SCAN+rVV10": -6.661, "PBEsol": -7.414, "RPBE": -6.13}, {"member": "Re", "r²SCAN+rVV10": -5.549, "PBEsol": -6.315, "RPBE": -4.886}, {"member": "Os", "note": "Its own record lists a doubt.", "r²SCAN+rVV10": -5.766, "PBEsol": -6.525, "RPBE": -5.061}, {"member": "Ir", "r²SCAN+rVV10": -5.42, "PBEsol": -6.134, "RPBE": -4.722}, {"member": "Pt", "r²SCAN+rVV10": -5.17, "PBEsol": -5.398, "RPBE": -4.222}, {"member": "Au", "r²SCAN+rVV10": -3.448, "PBEsol": -3.362, "RPBE": -2.415}, {"member": "Pb", "r²SCAN+rVV10": -4.599, "PBEsol": -4.654, "RPBE": -3.782}, {"member": "Bi", "r²SCAN+rVV10": -4.391, "PBEsol": -4.617, "RPBE": -3.646}], "agreement": {"margin": 0.02, "all methods": {"on_each_member's_sign": {"agree": 45, "disagree": 0}, "on_each_pair's_order": {"agree": 916, "disagree": 55, "too_close_to_tell": 19}}, "PBEsol against r²SCAN+rVV10": {"on_each_member's_sign": {"agree": 45, "disagree": 0}, "on_each_pair's_order": {"agree": 935, "disagree": 39, "too_close_to_tell": 16}, "mean_difference": -0.32, "mean_absolute_difference_as_percent_of_the_mean_size": 7.3, "mean_absolute_difference_in_changes_between_members_as_percent_of_their_mean_size": 22.7}, "RPBE against r²SCAN+rVV10": {"on_each_member's_sign": {"agree": 45, "disagree": 0}, "on_each_pair's_order": {"agree": 934, "disagree": 39, "too_close_to_tell": 17}, "mean_difference": 0.672, "mean_absolute_difference_as_percent_of_the_mean_size": 13.6, "mean_absolute_difference_in_changes_between_members_as_percent_of_their_mean_size": 16.1}}}]}